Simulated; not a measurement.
{"formula": "AcHgH2F8", "space_group": "P-1", "property": "band gap", "method": {"name": "HSE06, without phonons or spin–orbit coupling, but for the values that name the coupling", "program": "dft", "known_error": "We have no test on such magnets, and in our tests on 44 magnetic insulators of 3d metals HSE06 missed the measured gap by 0.7 eV on average."}, "notes": ["Whether the gap is direct is judged in the zone of the magnetic cell, which is twice as large as the crystal's primitive cell and folds its bands.", "That is with the moments along c, and is only an estimate, since a magnet's band edges may be other states in the two methods.", "The remaining notes are on the crystal's structure and ground state.", "r²SCAN can choose the wrong magnetic order, or give one to a crystal that really has none."], "caution": "The crystal's structure or ground state is in some doubt; see the notes after the results.", "structure": {"cell": {"a": 4.28, "b": 4.429, "c": 8.828, "alpha": 91.41, "beta": 85.07, "gamma": 66.65}, "sites": [["Hg", "1a", 0, 0, 0], ["Ac", "1b", 0, 0, 0.5], ["H", "2i", 0.499, 0.5315, 0.7646], ["F", "2i", 0.1752, 0.7853, 0.7707], ["F", "2i", 0.2605, 0.6283, 0.2449], ["F", "2i", 0.2877, 0.2583, -0.049], ["F", "2i", 0.3352, 0.3248, 0.5267]], "relaxed_in": "r²SCAN", "starting_structure": "a calculated one from the Alexandria database"}, "values": {"band_gap_eV": 2.06, "gap_type": "indirect", "least_direct_gap_eV": 2.18, "band_gap_with_spin_orbit_eV": 2.03, "sizes_of_the_largest_moments_within_atomic_spheres_μB": {"Hg": 0.33, "F": 0.17}}, "ground_state": {"method": "r²SCAN", "program": "dft", "energy_above_hull_meV_per_atom": 89, "band_gap_eV": 0.8, "band_gap_with_spin_orbit_eV": 0.77, "magnetic_order": "antiferromagnetic"}, "notes_on_the_results": {"notes": ["The gap with spin–orbit coupling is HSE06's, less the 0.03 eV that the coupling takes from the gap in r²SCAN on this structure.", "The remaining notes are on the crystal's structure and ground state.", "The crystal's relaxation moved far from the starting structure."]}, "run_times": {"this_property": ["HSE06 single point with band energies (24 atoms, 24 k-points, bands at 6 k-points, spin-polarised): 24 s on 32 vCPUs (AMD EPYC)."]}}